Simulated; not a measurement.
{"formula": "Y6Mg23Bi", "space_group": "Fm-3m", "property": "relaxed structure and formation energy", "method": {"name": "r²SCAN", "program": "dft", "known_error": "On alloys and other crystals with few anions or none in our tests, it missed measured formation enthalpies by 0.05 eV per atom and volumes by 1.5% on average. Its competing phases and elements may have used any of our builds. Put on one zero, their energies agreed within 0.13 meV per atom in nine of ten, but about one magnetic run in fifty ended in another state."}, "notes": ["A learned potential took the relaxation's first steps, and DFT finished it. No distortion of lower symmetry was looked for, except any that an order of spins or orbitals brings, so the crystal may be unstable against one.", "The values with spin–orbit coupling rest on a further run, with no atom moved. All the others leave it out.", "The hull is built from a list of measured and predicted phases of these elements, in the same method. Most of those were relaxed by a learned potential and then loosely by DFT, which in a few left the potential's cell as it was.", "In our tests the cohesive energies of 22 transition metals missed by 0.4 eV per atom on average, and a compound carries its elements' errors in proportion.", "Without spin–orbit coupling, which lowers free atoms of Tl, Pb, Bi and Po, the cohesive energy is too high.", "The states at the Fermi level are averaged over about 0.1 eV.", "A label such as Mg1 counts that element's sites, in the structure's order.", "The formation energy is relative to hcp Y (ferromagnetic in r²SCAN, unlike the real metal; the moments lower that metal by about 40 meV per Y atom), hcp Mg and rhombohedral Bi.", "Our list of phases has no other structure of this formula, so none was compared."], "values": {"formation_energy_eV_per_atom": -0.154, "energy_above_hull_meV_per_atom": 0, "cohesive_energy_eV_per_atom": 2.37, "band_gap_eV": 0.0, "states_at_fermi_level_per_eV_per_atom": 0.62, "unenhanced_sommerfeld_coefficient_mJ_per_K2_per_mol_of_atoms": 1.47, "density_g_per_cm3": 2.91, "volume_Å3_per_atom": 24.75, "magnetic_order": "none", "formation_energy_with_spin_orbit_eV_per_atom": -0.153, "band_gap_with_spin_orbit_eV": 0.0, "states_at_fermi_level_with_spin_orbit_per_eV_per_atom": 0.62, "dimensions_of_bonding": 3, "is_polar": false, "nearest_neighbours_Å": {"Mg–Mg": 2.93, "Y–Bi": 3.08}, "neighbours": {"Y": "1 Bi at 3.08 Å and 12 Mg (4 at 3.42, 4 at 3.48 and 4 at 3.63 Å)", "Mg1": "8 Mg at 3.04 Å [cube]", "Mg2": "8 Mg (4 at 2.93 and 4 at 3.14 Å) and 4 Y at 3.63 Å [icosahedron]", "Mg3": "10 Mg at 3.04 to 3.52 Å and 3 Y at 3.42 Å", "Mg4": "9 Mg (3 at 2.93, 3 at 3.15 and 3 at 3.32 Å) and 3 Y at 3.48 Å [icosahedron]", "Bi": "6 Y at 3.08 Å [octahedron]"}, "lowest_mixture_of_other_formulas": [{"formula": "Y2Mg7", "space_group": "Cmcm", "share_of_atoms": 0.75, "formation_energy_eV_per_atom": -0.092, "structure_is_by_analogy": true}, {"formula": "Mg", "share_of_atoms": 0.183}, {"formula": "YBi", "space_group": "Fm-3m", "share_of_atoms": 0.067, "formation_energy_eV_per_atom": -1.128, "structure_is_from": "the Materials Project"}], "energy_above_that_mixture_meV_per_atom": -10}, "structure": {"cell": {"a": 14.374}, "sites": [["Y", "24e", 0.2856, 0, 0], ["Mg", "4a", 0, 0, 0], ["Mg", "24d", 0, 0.25, 0.25], ["Mg", "32f", 0.1223, 0.1223, 0.1223], ["Mg", "32f", 0.3318, 0.3318, 0.3318], ["Bi", "4b", 0.5, 0.5, 0.5]], "relaxed_in": "r²SCAN", "before_relaxation": {"source": "a guess, made by putting other elements into another crystal's structure, and relaxing or resizing it with learned potentials", "space_group": "Fm-3m", "cell": {"a": 14.383}, "sites": [["Y", "24e", 0.285, 0, 0], ["Mg", "4a", 0, 0, 0], ["Mg", "24d", 0, 0.25, 0.25], ["Mg", "32f", 0.121, 0.121, 0.121], ["Mg", "32f", 0.3306, 0.3306, 0.3306], ["Bi", "4b", 0.5, 0.5, 0.5]]}}, "notes_on_the_results": {"notes": ["The relaxed crystal is itself among the listed phases, one built by analogy with a form of Ce₆Mg₂₃As.", "No lower state came from starting with parallel or opposed spins."]}, "run_times": {"relaxation_and_ground_state": ["The learned potential PET-MAD, first guess at the structure, which DFT may not use (30 atoms): 14 s on 4 vCPUs (AMD EPYC).", "r²SCAN single point, 2 runs (30 atoms): 17 s (4×4×4 k-mesh, light settings) and 51 s (16 k-points, spin-polarised) on 4 vCPUs (Intel Xeon).", "r²SCAN single point, 8 runs: from 8 s (30 atoms, 4×4×4 k-mesh, spin-polarised, light settings) to 86 s (60 atoms, 32 k-points, spin-polarised, light settings) on 16 vCPUs, summing to 3.8 min.", "r²SCAN relaxation (30 atoms, 4×4×4 k-mesh, 5 steps): 8 s on 16 vCPUs (AMD EPYC).", "r²SCAN single point with band energies (30 atoms, 4×4×4 k-mesh, bands at 32 k-points): 32 s on 16 vCPUs (Intel Xeon).", "r²SCAN single point with density of states (30 atoms, 3×3×3 k-mesh, 6×6×6 k-mesh for the density of states): 6 s on 16 vCPUs (AMD EPYC).", "r²SCAN+SOC single point with density of states (30 atoms, 3×3×3 k-mesh, 6×6×6 k-mesh for the density of states): 14 s on 16 vCPUs (AMD EPYC).", "Together these used 81 vCPU-minutes."]}}